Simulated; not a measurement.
{"formula": "ZrFePt2", "space_group": "I4/mmm", "property": "electric field gradients and quadrupole couplings", "method": {"name": "r²SCAN", "program": "dft", "known_error": "These runs use the DFT code's usual PAW data, as the ground state did."}, "notes": ["The gradients are for atoms at rest. Vzz is the tensor's principal value of largest size. A coupling is the size of eQVzz/h, for the isotope's tabulated quadrupole moment Q (Stone, IAEA, INDC(NDS)-0833, 2021).", "Spin–orbit coupling is left out, which can move the gradients at and beside Pt. In our tests it moved some heavy elements' by next to nothing, and Bi's in Bi₂Se₃ by over half.", "We haven't compared a gradient at Pt with measurement, so the known error doesn't cover it.", "The gradients are those of the magnetic state, whose order, uneven filling of the orbitals or slight distortion can give a site a gradient or an asymmetry that the structure's symmetry forbids. Where it makes a site's atoms differ, the largest is given. An NQR line leaves out the hyperfine field of that order, which would split it.", "The remaining notes are on the crystal's structure and ground state.", "r²SCAN puts the magnetic metals Cr, Fe and Co too low in energy beside many of their compounds, so one that has been made can seem unstable, most of all where that element is among its competing phases.", "r²SCAN can give a metal moments that are too large, or that the real one lacks, and can choose the wrong order."], "caution": "Some of these results are doubtful; see the notes after them.", "values": {"sites": {"Zr": {"Vzz_1e21_V_per_m2": -2.35, "asymmetry": 0.0, "isotope": "91Zr", "quadrupole_coupling_size_MHz": 10.0, "highest_NQR_line_MHz": 3.0}, "Fe": {"Vzz_1e21_V_per_m2": 6.87, "asymmetry": 0.0}, "Pt": {"Vzz_1e21_V_per_m2": 3.27, "asymmetry": 0.0, "Vzz_axis": "along c"}}}, "structure": {"cell": {"a": 3.992, "c": 7.958}, "sites": [["Zr", "2a", 0, 0, 0], ["Fe", "2b", 0, 0, 0.5], ["Pt", "4d", 0, 0.5, 0.25]], "relaxed_in": "r²SCAN", "starting_structure": "a calculated one from the Alexandria database"}, "ground_state": {"method": "r²SCAN", "program": "dft", "energy_above_hull_meV_per_atom": 73, "magnetic_order": "ferromagnetic"}, "notes_on_the_results": {"notes": ["By Löwdin's projections in the DFT code, Pt's d orbitals hold 8.95 electrons, and dxy + dx²−y² − (dxz + dyz)/2 − dz² is −0.01, with z along the axis of Vzz. These counts move charge from anions to cations, so they compare only between sites with like neighbours, and to about 0.03 electron. A positive imbalance makes Vzz more positive, but uneven p orbitals, which aren't counted, often outweigh it.", "The gradient at Pt is what is left of large parts that cancel.", "At Zr and Fe, a coarser mesh of k-points may change the gradient by up to a quarter, or by 0.04 × 10²¹ V/m² where it is small."]}, "run_times": {"this_property": ["r²SCAN single point with electric field gradients (4 atoms, 16,000 k-points, spin-polarised): 68 s on 16 vCPUs (Intel Xeon).", "r²SCAN single point with electric field gradients on a coarser k-mesh as a check (4 atoms, 6,615 k-points, spin-polarised): 1.7 min on 4 vCPUs (Intel Xeon).", "r²SCAN single point (4 atoms, 3,456 k-points, spin-polarised): 1.7 min on 4 vCPUs (Intel Xeon).", "Together these used 32 vCPU-minutes."]}}